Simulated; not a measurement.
{"title": "Diffusion of Ga through WC, by W vacancies", "series": ["Ga in conducting carbides, on a metal's site", "Guests in WC, on the W site"], "method": "Plane-wave PAW DFT in our DFT code, in a neutral periodic cell of the ideal crystal, of fixed size, at 0 K, with no zero-point energy or spin–orbit coupling. The learned potential PET-OMat-S 1.0 proposed starting structures, and gives none of the values. r²SCAN relaxed them with quicker settings: a 2×2×2 k-mesh, a smearing of 0.2 eV, coarser grids, larger cores for a host's late metals, and plane waves that fade out around 390 eV. r²SCAN's energies are single points at those structures, on a 6×6×6 mesh (interpolated from a coarser one) with that cutoff at 390 eV and a search for lower electronic and magnetic states, and are extrapolated from a smearing of 0.1 eV to none. PBEsol, RPBE and optB86b-vdW gave single points on the coarse mesh, with spin only where r²SCAN has moments and with those structures stretched to each one's own lattice, and take r²SCAN's correction for the mesh.", "search": "The potential found 29 forms and tried 159 paths between them. r²SCAN then made 23 relaxations, screened the saddles that could matter by single points, and made 14 climbing-image elastic bands, from bent starts. No saddle's vibrations were calculated. The search allows one vacancy, within 5.2 Å of the guest, and at most one host atom on a wrong site, so it leaves out clusters of vacancies. This is diffusion through the perfect lattice, while in a real film grain boundaries are often much faster.", "definitions": "The migration barrier is the highest saddle of the lowest path found on which the guest can travel without end, over the defect's lowest form. The pair has to travel as a whole, so the vacancy must also get round the guest, or leave it and come back. A binding energy is positive where the two attract. The activation energies are the highest saddle over the lone guest on its site, with and without the cost of making the vacancy, and hold at low temperature while few guests are paired. But where a vacancy costs less than the binding energy, most guests on these sites are paired in equilibrium, so the one with equilibrium vacancies counts from the pair, and equals the migration barrier. Clusters aren't allowed for. A guest that prefers another sort of site has to pay that difference too. A removed host atom goes to a reservoir at either of two limits. Each is where the host meets that pure element (body-centred cubic W; diamond) or, if that comes first, where the other element's vacancies cost nothing. Each method has its own limits, which are named as in r²SCAN. These are outer bounds, which ignore antisites, the host's other compounds and any that the guest would form. A relaxation volume is by how much the defect would swell the crystal at a fixed shape (which the bulk modulus also assumes), and directions are on the conventional cell's three axes.", "known_errors": "Against measurements, the main method's activation energies with equilibrium vacancies, taken at a pure element's chemical potential or midway between the two and not at these records' narrower limits, were 51% off on average (2.25 eV, and at worst 101% too high, for Mo in MoSi₂) for 10 cases in TiC, ZrC, NbC, NiAl, MoSi₂, TiSi₂, CoSi₂ and TiN, and 9 were too high. That misses our mark for the values. The other functionals erred alike. The cell's size and the search's limits explain a part. The rest, which wasn't tested, is probably that real samples are off stoichiometry, and diffuse by clusters of defects or along boundaries. So diffusion in a real film may be many decades faster. The barrier wasn't checked apart from the other terms. In tests, a final mesh 1.6 times as dense moved 9 barriers by 0.01 eV on average (0.4% of their size, and 0.03 eV at most), and 21 vacancies' formation energies by 0.03 eV on average (1.4% of their size, and 0.13 eV at most). Cells of twice the size moved 14 barriers by 0.09 eV on average (3.0% of their size, and 0.39 eV at most), and 12 vacancies' formation energies by 0.07 eV on average (2.3% of their size, and 0.29 eV at most). VASP in our DFT code's place moved 7 barriers by 0.01 eV on average (0.3% of their size, and 0.02 eV at most), and 4 vacancies' formation energies by 0.01 eV on average (0.3% of their size, and 0.02 eV at most). The search can miss a lower path or form. Of 53 routes that a test searched again, twice as hard and with other potentials, 4 ended with a saddle or a resting form over 0.1 eV lower, and 2 with one that much higher, by up to 23% of the barrier. Binding energies are less sure in proportion. The denser mesh moved 7 of them by 0.03 eV on average (9% of their size, and 0.06 eV at most), and the larger cells moved 10 by 0.04 eV (10%, and 0.14 eV at most).", "host": {"name": "WC", "structure": "WC type", "space_group": "P-6m2 (187)", "r²SCAN lattice constants, Å": [2.913, 2.913, 2.836], "r²SCAN bulk modulus, GPa": 404, "supercell": "128 sites, at least 11.34 Å from their images", "formation energy, eV per atom": {"r²SCAN": -0.23, "PBEsol": -0.25, "RPBE": -0.2, "optB86b-vdW": -0.25}, "r²SCAN mean Bader charges, e": {"W": 1.49, "C": -1.49}, "r²SCAN chemical potentials, in eV from the pure elements'": {"W-rich": {"W": 0.0, "C": -0.46}, "C-rich": {"W": -0.46, "C": 0.0}}}, "values": {"migration barrier, eV": {"r²SCAN": 3.21, "PBEsol": 3.4, "RPBE": 3.17, "optB86b-vdW": 3.31}, "vacancy's formation energy, eV": {"against pure W": {"r²SCAN": 6.5, "PBEsol": 6.75, "RPBE": 6.06, "optB86b-vdW": 6.54}, "W-rich": {"r²SCAN": 6.5, "PBEsol": 6.75, "RPBE": 6.06, "optB86b-vdW": 6.54}, "C-rich": {"r²SCAN": 6.04, "PBEsol": 6.26, "RPBE": 5.66, "optB86b-vdW": 6.05}}, "activation energy with equilibrium vacancies, eV": {"W-rich": {"r²SCAN": 9.02, "PBEsol": 9.5, "RPBE": 8.59, "optB86b-vdW": 9.19}, "C-rich": {"r²SCAN": 8.56, "PBEsol": 9.0, "RPBE": 8.18, "optB86b-vdW": 8.7}}, "binding energy of the lowest pair, eV": {"r²SCAN": 0.7, "PBEsol": 0.66, "RPBE": 0.64, "optB86b-vdW": 0.66}, "activation energy at a fixed concentration of vacancies, eV": {"r²SCAN": 2.52, "PBEsol": 2.74, "RPBE": 2.53, "optB86b-vdW": 2.65}, "r²SCAN binding energy of a pair 5.05 Å apart, partly with the quicker settings, eV": 0.18, "the path's highest hop that moves the guest": {"in which": "the guest moves 2.88 Å", "its top over the lowest pair, eV": {"r²SCAN": 0.78, "PBEsol": 0.83, "RPBE": 0.75, "optB86b-vdW": 0.76}}, "directions": "That barrier is for travel within the (0 0 1) plane or any equivalent. A vacancy that goes further than 5.2 Å from the guest wasn't tried, and might open more directions at that barrier.", "migration barrier in all three dimensions (an upper bound), eV": {"r²SCAN": 4.26, "PBEsol": 4.22, "RPBE": 4.02, "optB86b-vdW": 4.12}, "agreement": "r²SCAN, PBEsol, RPBE and optB86b-vdW put the migration barrier from 3.17 to 3.40 eV, a spread of 7% of r²SCAN's value."}, "rates": {"about": "Each is log₁₀ of a rate in s⁻¹, as ν exp(−E/kT) with that functional's energy. ν is 3.3 THz, the frequency in a sine-shaped well of the limiting hop's r²SCAN height, length and mass. That leaves out the entropy and the number of equivalent hops, which can add two or more decades, and an error of 0.1 eV is 0.75 decades at 400 °C.", "one pair's passages over the highest saddle": {"100 °C": {"r²SCAN": -30.9, "PBEsol": -33.4, "RPBE": -30.3, "optB86b-vdW": -32.2}, "400 °C": {"r²SCAN": -11.5, "PBEsol": -13.0, "RPBE": -11.2, "optB86b-vdW": -12.3}, "800 °C": {"r²SCAN": -2.6, "PBEsol": -3.5, "RPBE": -2.4, "optB86b-vdW": -3.0}}}, "the lowest form, in r²SCAN": {"form": "The guest is on a site of W, 0.1 Å from its centre. Empty site: W (2.9 Å from the guest).", "guest's nearest atoms' distances, Å": {"C": [2.22, 2.22, 2.27, 2.27, 2.36, 2.36], "W": [2.75, 2.8, 2.8, 2.85]}, "guest's Bader charge, e": 1.15, "guest's Bader volume, Å³": 9.7, "guest's moment, μB": 0.0, "relaxation volume, Å³": -1.6, "atoms around the guest (x y z from it, Å)": "C 1.43 -0.81 -1.50; C 1.43 -0.81 1.50; C -1.54 -0.78 -1.46; C -1.54 -0.78 1.47; C 0.00 1.86 1.45; C 0.00 1.86 -1.45; W 1.43 -2.35 0.00; W -0.01 0.10 -2.80; W -0.01 0.10 2.80; W -1.49 -2.44 0.00; W -2.93 0.09 0.00; W 1.46 2.63 0.00; W -1.47 2.63 0.00"}, "the highest saddle, in r²SCAN": {"on a hop in which": "an atom of W moves 2.8 Å", "that atom's nearest atoms' distances, Å": {"C": [1.93, 1.93, 2.48, 2.48, 2.49, 2.49], "W": [2.48]}, "guest's nearest atoms' distances, Å": {"C": [2.22, 2.22, 2.22, 2.22, 2.37, 2.37], "W": [2.77, 2.77, 2.83, 2.83]}, "guest's Bader charge, e": 1.16, "guest's Bader volume, Å³": 9.6, "guest's moment, μB": 0.0, "relaxation volume, Å³": 1.4, "atoms around the guest (x y z from it, Å)": "C -1.36 -0.99 1.45; C 0.18 1.67 1.45; C -1.36 -0.99 -1.46; C 0.18 1.67 -1.46; C 1.56 -0.90 1.54; C 1.56 -0.90 -1.54; W -2.77 -0.11 0.00; W -1.29 2.45 0.00; W 0.15 -0.09 2.82; W 0.15 -0.09 -2.82; W -1.28 -2.65 0.00; W 1.66 2.43 0.00; W 2.57 -1.48 -0.01; C -2.74 1.58 1.41; C -2.74 1.58 -1.41"}, "path": {"about": "Energies here are r²SCAN's with the quicker settings, over form A, which is the lowest with the final ones. These hops can be repeated without end, and each round advances the guest by 2.52 Å along [2 1 0] on average.", "forms": {"A": {"energy, eV": 0.0, "form": "The guest is on a site of W, 0.1 Å from its centre. Empty site: W (2.9 Å from the guest)."}}, "hops": [{"from": "A", "to": "A", "in which": "an atom of W moves 2.8 Å", "top, eV": 3.19}, {"from": "A", "to": "A", "in which": "an atom of W moves 2.9 Å", "top, eV": 3.07}, {"from": "A", "to": "A", "in which": "the guest moves 2.88 Å", "top, eV": 0.79}]}, "run_times": ["r²SCAN relaxation of the perfect supercell, in our DFT code (128 atoms): 47 s on 16 vCPUs (AMD EPYC).", "r²SCAN single points at the full cutoff, on the fine mesh with a search for lower electronic states, and on the coarse mesh, in our DFT code, 2 runs (127 to 128 atoms): 577 to 744 s each on 16 vCPUs (AMD EPYC).", "single points in PBEsol, RPBE, optB86b-vdW, in our DFT code, 2 runs (127 to 128 atoms): 96 to 97 s each on 8 vCPUs (AMD EPYC).", "relaxations of a reference crystal or molecule in each functional, in our DFT code, 8 runs (1 to 8 atoms): 4 to 217 s each on 8 vCPUs (AMD EPYC, Intel Xeon).", "a search for forms and paths with the learned potential PET-OMat-S 1.0, which only proposes structures (127 atoms): 3,268 s on 8 vCPUs (AMD EPYC).", "a stretch of the search for the lowest path, which is many r²SCAN relaxations and elastic bands, in our DFT code (127 atoms): 374 s on one H100.", "r²SCAN single points at the full cutoff, on the fine mesh with a search for lower electronic states, and on the coarse mesh, in our DFT code, 6 runs (127 to 128 atoms): 30 to 47 s each on one H100.", "single points in PBEsol, RPBE, optB86b-vdW, in our DFT code, 2 runs (127 to 128 atoms): 10 to 52 s each on one H100.", "a search for single sites' forms with the learned potential PET-OMat-S 1.0, which only proposes structures, 2 runs (127 to 128 atoms): 76 to 351 s each on 4 vCPUs (AMD EPYC).", "r²SCAN relaxations of one site, in our DFT code, 2 runs (127 to 128 atoms): 47 to 159 s each on 8 vCPUs (AMD EPYC, AMD EPYC 9755)."]}